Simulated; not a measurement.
{"formula": "Cr3C2", "space_group": "Pnma", "property": "relaxed structure and ground state", "method": {"name": "PBE", "program": "dft", "in_general": "The crystal is relaxed with density functional theory in a plane-wave PAW code, using PBE, a GGA functional, with spin. DFT starts from a learned potential's guess (PET-MAD or PET-OMat) where that lies near the starting structure, and from the starting structure too where the guess goes far. A few collinear magnetic orders are tried wherever a moment survives, and the relaxation keeps the starting symmetry unless such an order lowers it. All this is at 0 K, for perfectly ordered crystals, without zero-point energy, spin–orbit coupling, a Hubbard U or long-range dispersion forces."}, "structure": {"cell": {"a": 5.48, "b": 2.788, "c": 11.461}, "sites": [["Cr", "4c", 0.0162, 0.25, 0.0968], ["Cr", "4c", 0.186, 0.25, 0.7264], ["Cr", "4c", 0.3676, 0.25, 0.9315], ["C", "4c", 0.0988, 0.25, 0.2972], ["C", "4c", 0.2381, 0.25, 0.5485]], "relaxed_in": "PBE", "starting_structure": "a measured one from the Crystallography Open Database", "before_relaxation": {"space_group": "Pnma", "cell": {"a": 5.533, "b": 2.829, "c": 11.472}, "sites": [["Cr", "4c", 0.0163, 0.25, 0.0983], ["Cr", "4c", 0.1808, 0.25, 0.7265], ["Cr", "4c", 0.3691, 0.25, 0.9313], ["C", "4c", 0.0993, 0.25, 0.2939], ["C", "4c", 0.2404, 0.25, 0.5469]]}}, "values": {"volume_Å3_per_atom": 8.75, "density_g_per_cm3": 6.83, "formation_energy_eV_per_atom": -0.115, "band_gap_eV": 0.0, "magnetic_order": "none"}, "measured": ["Measured at an unlisted temperature: a = 5.533 Å, b = 2.829 Å and c = 11.472 Å (Acta Chemica Scandinavica, 1969; COD 9009906). The relaxed volume is 2.5% smaller. In the measured cell, the relaxed fractional coordinates put every atom within 0.04 Å of its measured place."], "notes_on_the_results": {"notes": ["Relaxed Cr₃C₂: space group Pnma, 20 atoms in the primitive cell, 8.75 Å³ per atom, 6.83 g/cm³", "Neighbours: Cr1 has 5 C at 2.02 to 2.59 Å and 11 Cr at 2.54 to 2.79 Å. Cr2 has 5 C (2 at 2.00, 1 at 2.06 and 2 at 2.11 Å) and 10 Cr at 2.51 to 2.79 Å. Cr3 has 5 C (2 at 2.02, 1 at 2.04 and 2 at 2.09 Å) and 9 Cr at 2.51 to 2.79 Å. C1 has 8 Cr at 2.00 to 2.59 Å. C2 has 7 Cr at 2.02 to 2.26 Å.", "Formation energy: −0.115 eV per atom, from antiferromagnetic bcc Cr (space group Im-3m) and graphite (space group P6_3/mmc).", "Magnetism: no moments. No lower state came from starting with parallel or opposed spins.", "Band gap (PBE): none, so it is a metal. The density of states at the Fermi level, averaged over about 0.1 eV, is 0.77 per eV per atom."]}, "run_times": {"this_calculation": ["PBE single point, 23 runs (20 atoms): from 16 s (240 k-points, light settings) to 8.0 min (200 k-points, spin-polarised, light settings) on 4 vCPUs, summing to 70 min.", "PBE single point, 9 runs: from 6 s (20 atoms, 546 k-points) to 4.1 min (40 atoms, 112 k-points, spin-polarised, light settings) on 16 vCPUs, summing to 11 min.", "PBE relaxation, 3 runs (20 atoms): from 32 s (252 k-points, 6 steps) to 3.3 min (200 k-points, spin-polarised, 8 steps) on 16 vCPUs (AMD EPYC), summing to 7.2 min.", "PBE single point with band energies (20 atoms, 252 k-points, bands at 236 k-points): 14 s on 16 vCPUs (AMD EPYC).", "Together these used 9.5 vCPU-hours."]}}